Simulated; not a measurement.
{"formula": "ScZr4Te8", "space_group": "R-3m", "property": "plasma frequency and Fermi velocity", "method": {"name": "r²SCAN+rVV10", "program": "The DFT code and BoltzTraP2 26.3.1", "known_error": "In our tests on 28 metals, its plasma frequencies missed the measured ones by 13% in the median and were mostly too high, most of all in the magnets Fe and FeSn, at 1.7 and 2.6 times the measured."}, "notes": ["BoltzTraP2 interpolated the bands from 489 irreducible k-points. The sums over the Fermi surface are at 300 K, without spin–orbit coupling. The plasma frequency is Drude's, unscreened. All electrons are taken to have one mean free path λ, which isn't calculated. Correlations that make electrons heavier are left out."], "values": {"plasma_frequency_eV": 3.21, "rms_fermi_velocity_1e5_m_per_s": 5.07, "resistivity_times_mean_free_path_1e-16_ohm_m2": 25.4, "lowest_plasma_frequency_eV": 2.1, "highest_plasma_frequency_eV": 3.64, "resistivity_times_mean_free_path_along_best_axis_1e-16_ohm_m2": 19.7, "resistivity_times_mean_free_path_along_worst_axis_1e-16_ohm_m2": 59.9}, "structure": {"cell": {"a": 7.981, "c": 20.669}, "sites": [["Sc", "3a", 0, 0, 0], ["Zr", "3b", 0, 0, 0.5], ["Zr", "9d", 0.5, 0, 0.5], ["Te", "6c", 0, 0, 0.2518], ["Te", "18h", 0.1631, 0.8369, 0.587]], "relaxed_in": "r²SCAN+rVV10", "starting_structure": "a calculated one from the Alexandria database"}, "ground_state": {"method": "r²SCAN+rVV10", "program": "dft", "energy_above_hull_meV_per_atom": 23, "magnetic_order": "none"}, "notes_on_the_results": {"notes": ["The plasma frequency is 3.64 eV in the ab plane and 2.10 along c, with a root mean square of 3.21. On their own k-mesh, these sums have 0.45 states per eV and atom at the Fermi level.", "The resistivity times λ is 19.7 × 10⁻¹⁶ Ω m² in the ab plane and 59.9 along c, with a harmonic mean of 25.4."]}, "run_times": {"this_property": ["r²SCAN+rVV10 single point with band energies, 7 runs (13 atoms, 5×5×5 k-mesh): from 11 s (bands at 32 k-points) to 35 s (bands at 320 k-points) on 16 vCPUs (AMD EPYC), summing to 2.7 min.", "BoltzTraP2, band interpolation and Boltzmann transport, 4 runs (13 atoms, 6 bands): from 3 s (32 irreducible k-points) to 3 s (489 irreducible k-points) on 4 vCPUs (AMD EPYC), summing to 12 s.", "Together these used 44 vCPU-minutes."]}}